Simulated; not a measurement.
{"formula": "CrMnCoGe", "space_group": "F-43m", "property": "relaxed structure and formation energy", "method": {"name": "r²SCAN", "program": "dft", "known_error": "On magnetic metals in our tests, it missed measured formation enthalpies by 0.08 eV per atom and volumes by 2% on average. Its competing phases and elements may have used any of our builds. Put on one zero, their energies agreed within 0.13 meV per atom in nine of ten, but about one magnetic run in fifty ended in another state."}, "notes": ["A learned potential took the relaxation's first steps, and DFT finished it. No distortion of lower symmetry was looked for, except any that an order of spins or orbitals brings, so the crystal may be unstable against one.", "The hull is built from a list of measured and predicted phases of these elements, in the same method. Most of those were relaxed by a learned potential and then loosely by DFT, which in a few left the potential's cell as it was.", "In our tests the cohesive energies of 22 transition metals missed by 0.4 eV per atom on average, and a compound carries its elements' errors in proportion.", "The states at the Fermi level are averaged over about 0.1 eV.", "Our list of phases has no other structure of this formula, so none was compared.", "r²SCAN puts the magnetic metals Cr, Fe and Co too low in energy beside many of their compounds, so one that has been made can seem unstable, most of all where that element is among its competing phases. In our tests, the formation energies of CoSb, Co₂P, Zr₂Co, HfCo₂, FeGe, FeSi and Cr₃Si lay about 0.1 to 0.2 eV per atom above measured ones, but those of Pt's alloys with Cr or Fe (CrPt₃, FePt, FePt₃ and Fe₃Pt) lay about as far below.", "r²SCAN can give a metal moments that are too large, or that the real one lacks, and can choose the wrong order."], "values": {"formation_energy_eV_per_atom": -0.035, "energy_above_hull_meV_per_atom": 146, "cohesive_energy_eV_per_atom": 3.87, "band_gap_eV": 0.0, "states_at_fermi_level_per_eV_per_atom": 0.37, "unenhanced_sommerfeld_coefficient_mJ_per_K2_per_mol_of_atoms": 0.87, "density_g_per_cm3": 8.09, "volume_Å3_per_atom": 12.24, "magnetic_order": "ferrimagnetic", "kind_of_order_is_decided_in_this_method": true, "net_moment_μB_per_formula_unit": 2.0, "dimensions_of_bonding": 3, "is_polar": false, "nearest_neighbours_Å": {"Cr–Co": 2.51, "Cr–Mn": 2.51, "Mn–Ge": 2.51}, "neighbours": {"Cr": "4 Mn at 2.51 Å, 4 Co at 2.51 Å and 6 Ge at 2.90 Å", "Mn": "4 Cr at 2.51 Å, 4 Ge at 2.51 Å and 6 Co at 2.90 Å", "Co": "4 Cr at 2.51 Å, 4 Ge at 2.51 Å and 6 Mn at 2.90 Å", "Ge": "4 Mn at 2.51 Å, 4 Co at 2.51 Å and 6 Cr at 2.90 Å"}, "lowest_mixture_of_other_formulas": [{"formula": "MnCoGe", "space_group": "Ima2", "share_of_atoms": 0.75, "formation_energy_eV_per_atom": -0.242, "structure_is_by_analogy": true}, {"formula": "Cr", "share_of_atoms": 0.25}], "energy_above_that_mixture_meV_per_atom": 146}, "structure": {"cell": {"a": 5.807}, "sites": [["Cr", "4a", 0, 0, 0], ["Mn", "4c", 0.25, 0.25, 0.25], ["Co", "4d", 0.75, 0.75, 0.75], ["Ge", "4b", 0.5, 0.5, 0.5]], "relaxed_in": "r²SCAN", "before_relaxation": {"source": "a calculated one from the Open Quantum Materials Database", "space_group": "F-43m", "cell": {"a": 5.733}, "sites": [["Cr", "4a", 0, 0, 0], ["Mn", "4c", 0.25, 0.25, 0.25], ["Co", "4d", 0.75, 0.75, 0.75], ["Ge", "4b", 0.5, 0.5, 0.5]]}}, "notes_on_the_results": {"notes": ["The formation energy is relative to antiferromagnetic bcc Cr, antiferromagnetic δ-Mn (lower in r²SCAN than its usual form), ferromagnetic fcc Co (lower in r²SCAN than its usual form) and diamond Ge."]}, "run_times": {"relaxation_and_ground_state": ["The learned potential PET-OMat, first guess at the structure, which DFT may not use (4 atoms): 9 s on 4 vCPUs (Intel Xeon).", "r²SCAN single point (4 atoms, 6×6×6 k-mesh, spin-polarised): 28 s on 4 vCPUs (AMD EPYC).", "r²SCAN relaxation (4 atoms, 9×9×9 k-mesh, spin-polarised, 9 steps): 15 s on 4 vCPUs (AMD EPYC).", "r²SCAN relaxation, 2 runs (spin-polarised): 13 s (4 atoms, 16×16×16 k-mesh, 5 steps) and 17 s (8 atoms, 392 k-points, 9 steps) on 16 vCPUs.", "r²SCAN single point, 17 runs (light settings): from 4 s (4 atoms, 9×9×9 k-mesh) to 31 s (8 atoms, 432 k-points, spin-polarised) on 4 vCPUs, summing to 3.3 min.", "r²SCAN single point (8 atoms, 864 k-points, spin-polarised): 27 s on 16 vCPUs (Intel Xeon).", "r²SCAN single point with band energies, 2 runs (4 atoms, 16×16×16 k-mesh, spin-polarised): 25 s (bands at 145 k-points) and 26 s (bands at 5 k-points) on 4 vCPUs (Intel Xeon).", "Together these used 35 vCPU-minutes."]}}